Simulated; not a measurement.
{"formula": "Sr4CoRuO8", "space_group": "Cmmm", "property": "band gap", "method": {"name": "HSE06, without phonons or spin–orbit coupling", "program": "dft", "known_error": "In our tests on 44 magnetic insulators of 3d metals, HSE06 missed the measured gap, mostly an edge of absorption, by 0.7 eV on average, and was usually too wide."}, "notes": ["Whether the gap is direct is judged in the zone of the magnetic cell, which is twice as large as the crystal's primitive cell and folds its bands.", "Excitations within a partly filled d shell can absorb light far below this gap.", "An atomic sphere holds only a third to three quarters of a 4d or 5d ion's spin.", "The remaining notes are on the crystal's structure and ground state.", "r²SCAN+U can choose the wrong magnetic order, or give one to a crystal that really has none."], "caution": "Some of these results are doubtful; see the notes after them.", "values": {"band_gap_eV": 2.57, "gap_type": "indirect", "least_direct_gap_eV": 2.66, "sizes_of_the_largest_moments_within_atomic_spheres_μB": {"Co": 3.05, "Ru": 1.65, "O": 0.23}}, "structure": {"cell": {"a": 5.569, "b": 12.38, "c": 5.567}, "sites": [["Sr", "4i", 0, 0.357, 0], ["Sr", "4j", 0, 0.1415, 0.5], ["Co", "2a", 0, 0, 0], ["Ru", "2c", 0.5, 0, 0.5], ["O", "4i", 0, 0.1567, 0], ["O", "4j", 0, 0.3391, 0.5], ["O", "8o", 0.2553, 0, 0.2553]], "relaxed_in": "r²SCAN+U (U = 2.3 eV on Co)", "starting_structure": "a guess, made by putting other elements into another crystal's structure, and relaxing or resizing it with learned potentials"}, "ground_state": {"method": "r²SCAN+U", "program": "dft", "energy_above_hull_meV_per_atom": 0, "band_gap_eV": 1.23, "magnetic_order": "antiferromagnetic", "kind_of_order_is_decided_in_this_method": false}, "notes_on_the_results": {"notes": ["HSE06 can hold up moments and open a false gap in a compound of a 4d or 5d metal that is really a metal, as many ruthenates and molybdates are.", "The remaining notes are on the crystal's structure and ground state.", "The ground state leaves out spin–orbit coupling, which is strong on Ru, and can change or remove the moments, and with them the order and any gap."]}, "run_times": {"this_property": ["HSE06 single point with band energies (28 atoms, 18 k-points, bands at 8 k-points, spin-polarised): 36 s on 16 vCPUs (AMD EPYC)."]}}